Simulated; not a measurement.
{"step": "Al(iPr-amd)Cl* → Al(iPr-amd)* + Cl*", "abbreviations": {"iPr-amd": "N,N'-diisopropylacetamidinate, C8H17N2"}, "face": "η₂-CuAl(001)", "about": "Part of a network of reactions for the thermal atomic layer deposition of CuAl on itself. The slab was cut from the crystal at rev-vdW-DF2's lattice (a = 12.064, b = 4.085, c = 6.914 Å), and is 11.3 Å thick, with its lowest 70% of atoms held and Al and Cu outermost. That cell is monoclinic, with β = 124.9°. In rev-vdW-DF2 it had the lowest surface energy of 43 endings of 6 low-index faces that aren't polar, each in its smallest cell, at chemical potentials midway between those of the film's equilibria with its two neighbouring solids. In rev-vdW-DF2's tests of this slab with Cl, CO and an adatom, a finer k-mesh than the energies' moved an energy of adsorption by up to 0.02 eV (1.6%), a wider cell (where the site was the same) by 0.01 eV (1.1%), and more held layers by 0.05 eV (3.6%), where the percentages are of those energies' mean size. The film is taken to be this form of the crystal, though it may grow in another, or be amorphous.", "method": "Plane-wave PAW DFT in our DFT code. rev-vdW-DF2 made the structures and vibrations, from starts that learned potentials proposed, and r²SCAN+rVV10, optB88-vdW and RPBE are single points on those structures. optB88-vdW is close kin to rev-vdW-DF2, so their agreement shows little, and RPBE has no dispersion, so it binds large fragments too weakly. A star marks what is adsorbed. Each fragment is alone in its cell on a clean face, where a film that grows is crowded and rough. Energies are electronic, with no zero-point energy unless they say so. The slab is Al72Cu66, with its lowest 96 atoms held, in a cell of 1.48 nm² by 30 Å, with a dipole correction. Its k-mesh is 2×2 shifted for structures and 3×3 shifted for energies, which are extrapolated from a Gaussian smearing of 0.2 eV. Each energy had a search for lower electronic states. rev-vdW-DF2's also tested for a magnet, and the other methods have spin only where it found one. Wavenumbers are with the slab held still, so by the reduced mass the stretch of a bond to one of its atoms is too low, by up to about half where that atom is much the lighter. Reactants and products are each at their lowest found, and apart, from runs that aren't among those timed here. Atoms count as bonded within 1.22 times the sum of their covalent radii plus 0.1 Å, and hollows of different stacking aren't told apart.", "search": "The learned potential PET-MAD began 18 scans and 40 guesses with the bonds half made, and refined the lowest, which it also tried at 24 other places. Another learned potential climbed from 32 copies of the lowest tops. DFT tried 4 of the lowest paths, and a lower one may exist. Moves between sites and conformers are taken to be faster than the step. One calculator jumped between all these structures, which is the likely cause of any warning on its trajectory's energy.", "known_errors": ["Against 15 barriers of small molecules on Ru, Rh, Ir and NiAl, derived from measurements (three are those of functionals that match molecular beams, one of them RPBE), the mean absolute error was 0.41 eV (46% of the mean size) in rev-vdW-DF2, 0.50 (55%) in r²SCAN+rVV10, 0.35 (39%) in optB88-vdW and 0.16 (18%) in RPBE. On average rev-vdW-DF2 put the 7 from the gas 0.56 eV (77%) too low, the 5 splittings on the surface 0.29 eV (31%) too low and the 3 recombinations 0.28 eV (22%) too high. In rev-vdW-DF2, 29 differences between them of over 0.2 eV (0.87 on average) were 58% off, and 86% had the right sign. So rev-vdW-DF2 missed our pass mark (0.2 eV and 25%, with differences under 50% off and 85% right in sign). RPBE met it. Trends between faces are barely tested. No measured case had a halogen, a precursor or a large ligand, or was on Mo or a silicide.", "In all 26 whole reactions that were checked against tabulated enthalpies (of metal halides, carbonyls and RuO₄), all four methods put the way from the gaseous precursor to the film too far uphill, by a mean 1.6 to 1.9 eV a molecule (47% to 57% of the mean size). Their spread doesn't show this error, and how it's shared among the steps is unknown.", "A random 162 steps were searched again on PET-MAD alone, about three times as hard and from another seed. In rev-vdW-DF2 its top was over 0.1 eV lower (about 14% of a typical barrier) in 24, and that much higher in 11. Only 10 of the lower ones were converged saddles that lead to the products, and those were at most 0.5 eV lower.", "As a test of the program alone, VASP made r²SCAN+rVV10 single points on the same structures for 1099 steps of smaller fragments without spin. Its barriers differed from our DFT code's by a mean 0.004 eV (0.6% of their mean size), and by at most 0.03."], "outcome": "The top is a saddle that was converged on DFT's forces, with a negative curvature along its mode. DFT relaxations from its two sides gave the structures before and after it. Those could stop at 0.05 eV/Å, so either may be a shelf and no true minimum.", "top_above_the_reactants_eV": {"rev-vdW-DF2": 0.98, "r²SCAN+rVV10": 1.13, "optB88-vdW": 1.04, "RPBE": 0.58, "range": "0.55 eV, 59% of their mean size (0.15 eV without RPBE)"}, "reaction_energy_eV": {"rev-vdW-DF2": 0.73, "r²SCAN+rVV10": 0.89, "optB88-vdW": 0.78, "RPBE": 0.21, "range": "0.68 eV, 104% of their mean size (0.16 eV without RPBE)", "signs": "agree"}, "rates": {"about": "By transition-state theory, at kT/h over the highest in free energy of the top and the two sides, with no tunnelling, diffusion or count of equivalent paths. Where two fragments meet, a constant is per site, and is to be multiplied by both coverages. The adsorbate's atoms vibrate harmonically on a rigid slab, with imaginary modes and those under 50 cm⁻¹ raised to that, which understates the entropy of what is loosely bound.", "°C": [200, 300, 400], "forward": {"rev-vdW-DF2_zero_point_change_to_the_top_eV": 0.0, "rev-vdW-DF2_prefactor_over_the_top_at_300_°C_per_s": "2.4e+14", "log10_rate_constant_per_s": {"rev-vdW-DF2": [3.9, 5.8, 7.1], "r²SCAN+rVV10": [2.2, 4.4, 6.0], "optB88-vdW": [3.2, 5.2, 6.7], "RPBE": [8.2, 9.3, 10.1], "range": [6.0, 4.9, 4.1], "range_without_RPBE": [1.7, 1.4, 1.1]}}, "backward": {"rev-vdW-DF2_zero_point_change_to_the_top_eV": 0.0, "rev-vdW-DF2_prefactor_over_the_top_at_300_°C_per_s": "1.5e+12", "log10_rate_constant_per_s": {"rev-vdW-DF2": [9.5, 10.0, 10.3], "r²SCAN+rVV10": [9.6, 10.0, 10.4], "optB88-vdW": [9.4, 9.9, 10.2], "RPBE": [8.2, 8.9, 9.4], "range": [1.4, 1.1, 1.0], "range_without_RPBE": [0.2, 0.1, 0.2]}}}, "in_rev-vdW-DF2": {"apart": {"Al(iPr-amd)Cl*": "Al to 2 Al and 1 Cu; C to 1 Al; N to 1 Al (×2)", "Al(iPr-amd)*": "Al to 3 Al and 2 Cu; N to 1 Al", "Cl*": "Cl to 1 Al"}, "along_the_path": {"before": {"eV_against_the_top_on_the_structures_mesh": -0.19, "parting_Al1–Cl29_Å": 2.47, "bonded": "Al to 3 Al and 2 Cu; N to 1 Al; Cl to 1 Al"}, "top": {"eV_against_the_top_on_the_structures_mesh": 0.0, "parting_Al1–Cl29_Å": 3.15, "bonded": "Al to 3 Al and 2 Cu; N to 1 Al; Cl to 2 Al"}, "after": {"eV_against_the_top_on_the_structures_mesh": -0.33, "parting_Al1–Cl29_Å": 4.34, "bonded": "Al to 3 Al and 2 Cu; N to 1 Al; Cl to 1 Al"}}, "at_the_top": {"bonds_to_the_slab_Å": {"Al1–Al(s)": [2.55, 2.79, 2.87], "Al1–Cu(s)": [2.74, 2.89], "N7–Al(s)": [2.04], "Cl29–Al(s)": [2.42, 2.74]}, "own_bonds_Å": {"Al1–C6": 2.46, "C2–C6": 1.5, "Al1–N7": 2.07, "C6–N7": 1.4, "N7–C8": 1.51, "C8–C10": 1.53, "C8–C14": 1.53, "Al1–N18": 2.0, "C6–N18": 1.31, "N18–C19": 1.47, "C19–C21": 1.53, "C19–C25": 1.53}, "bader_charge_e": -1.04, "bader_charges_e": {"Al1": 0.86, "C2": 0.01, "C6": 0.94, "N7": -1.48, "C8": 0.3, "C10": 0.01, "C14": 0.01, "N18": -1.34, "C19": 0.35, "C21": 0.02, "C25": 0.02, "Cl29": -0.85}, "work_function_eV": {"clean": 4.1, "with_it": 3.13}, "d_band_centre_of_the_bonded_atoms_when_clean_eV": -3.58, "largest_move_of_a_slab_atom_Å": 0.37, "wavenumbers_cm-1": "50i 51 54 61 70 76 88 96 115 124 126 140 175 181 189 214 228 236 241 263 271 283 304 371 387 415 438 468 507 530 613 656 768 814 868 896 904 908 919 932 963 1008 1037 1099 1109 1113 1147 1151 1161 1235 1280 1302 1332 1338 1344 1349 1350 1364 1369 1408 1421 1424 1430 1434 1436 1443 1446 1452 1456 1530 2848 2922 2931 2936 2937 2943 2950 2987 2995 3003 3005 3005 3009 3016 3016 3028 3056", "structure_Å": "Al1 0.00 0.00 1.66; C2 1.33 2.96 3.92; H3 2.41 2.84 4.04; H4 1.15 3.91 3.39; H5 0.88 3.03 4.92; C6 0.75 1.82 3.13; N7 -0.22 2.00 2.14; C8 -1.54 2.55 2.64; H9 -2.20 2.43 1.76; C10 -1.52 4.02 3.05; H11 -0.94 4.63 2.34; H12 -1.11 4.17 4.06; H13 -2.56 4.40 3.05; C14 -2.12 1.67 3.75; H15 -1.52 1.73 4.67; H16 -3.14 2.01 3.98; H17 -2.18 0.62 3.43; N18 1.13 0.57 3.21; C19 2.10 0.07 4.19; H20 2.44 0.92 4.81; C21 1.39 -0.93 5.10; H22 1.03 -1.79 4.52; H23 2.08 -1.30 5.87; H24 0.53 -0.46 5.61; C25 3.32 -0.54 3.51; H26 3.05 -1.43 2.92; H27 3.81 0.18 2.84; H28 4.05 -0.86 4.28; Cl29 0.72 -3.05 2.04; Cu(s) 0.25 0.04 -1.07; Al(s) -1.95 -0.75 0.19; Cu(s) 2.30 0.70 0.05; Al(s) 1.61 -1.82 0.14; Al(s) 0.32 2.37 0.22; Al(s) -0.54 -4.45 0.05"}}, "notes": ["Whatever has over nine atoms other than H is in a wider cell than the rest. Each energy is taken against its own cell's clean slab."], "run_times": ["a search for a fragment's poses with the learned potential PET-MAD (167 atoms): 1,624 s on 16 vCPUs (AMD EPYC).", "a search for a step's saddles with the learned potential PET-MAD (167 atoms): 3,514 s on 16 vCPUs (AMD EPYC).", "rev-vdW-DF2 search for a saddle and its ends in our DFT code, with the learned potential PET-MAD choosing the steps, 2 runs (167 atoms): 1,418 to 2,971 s each on 16 vCPUs (Intel Xeon).", "rev-vdW-DF2 relaxation of a slab in our DFT code (138 atoms): 83 s on 16 vCPUs (AMD EPYC).", "rev-vdW-DF2 single point on a slab in our DFT code, with a search for lower electronic states, 2 runs (138 atoms): 58 to 892 s each on 16 vCPUs (AMD EPYC, Intel Xeon).", "r²SCAN+rVV10 single point on a slab in our DFT code, with a search for lower electronic states, 2 runs (138 to 167 atoms): 311 to 535 s each on 16 vCPUs (AMD EPYC, Intel Xeon).", "optB88-vdW single point on a slab in our DFT code, with a search for lower electronic states, 2 runs (138 to 167 atoms): 125 to 238 s each on 16 vCPUs (AMD EPYC, Intel Xeon).", "RPBE single point on a slab in our DFT code, with a search for lower electronic states, 2 runs (138 to 167 atoms): 110 to 166 s each on 16 vCPUs (Intel Xeon).", "searches for saddles and their ends with a learned potential, and not DFT (167 atoms): 12 s on one shared H100.", "a run of our DFT code that needed more memory (167 atoms): 1,257 s on 16 vCPUs (Intel Xeon).", "rev-vdW-DF2 single point on a slab in our DFT code, with a search for lower electronic states (167 atoms): 641 s on 32 vCPUs (Intel Xeon).", "rev-vdW-DF2 force constants of an adsorbate by finite differences in our DFT code, 5 runs (167 atoms): 959 to 5,253 s each on 16 vCPUs (AMD EPYC, Intel Xeon)."]}